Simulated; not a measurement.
{"formula": "Ti6ZnGa2", "space_group": "C2/m", "property": "magnetic ground state among collinear orders", "method": {"name": "r²SCAN", "program": "dft", "known_error": "On metals with no moment on V to Ni or in an f shell in our tests, it told rightly whether a magnet has a net moment or is an antiferromagnet in 4 of 7, gave moments to 7 of 18 that have no magnetic order, and made weak magnets' moments several times too large. Its competing phases and elements may have used any of our builds. Put on one zero, their energies agreed within 0.13 meV per atom in nine of ten, but about one magnetic run in fifty ended in another state."}, "structure": {"cell": {"a": 13.29, "b": 3.006, "c": 7.469, "beta": 99.78}, "sites": [["Ti", "4i", 0.1581, 0, 0.606], ["Ti", "4i", 0.3372, 0, 0.0572], ["Ti", "4i", 0.4817, 0, 0.6767], ["Zn", "2a", 0, 0, 0], ["Ga", "4i", 0.1777, 0, 0.2499]], "relaxed_in": "r²SCAN", "starting_structure": "a calculated one from the Alexandria database"}, "values": {"magnetic_order": "none", "kind_of_order_is_decided_in_this_method": true, "net_moment_μB_per_formula_unit": 0.0}, "ground_state": {"method": "r²SCAN", "program": "dft", "energy_above_hull_meV_per_atom": 77}, "notes_on_the_results": {"notes": ["No state is clearly lower than this one, of those found from ten collinear starts."]}}